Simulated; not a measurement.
{"property": "core-level binding energies and their shifts (XPS)", "surface": "bare Rh(111)", "species": "What this step leaves on the surface.", "step": "Dissociative adsorption, on bare Rh(111): WCl₅ dissociates at its bond to Cl", "equation": "WCl₅ → WCl₄* + Cl*", "notation": "A star marks what is bound to the surface.", "molecules": ["WCl₅, tungsten pentachloride"], "structure_from": "r²SCAN+rVV10 in our DFT code relaxed it, after a search with a learned potential. In that functional the step's energy is -4.99 eV, where a negative one is downhill. That doesn't show that the step occurs, and the product may have lower forms.", "series": ["Core levels after a step on several surfaces: WCl₅ dissociates at its bond to Cl, changing the surface", "Core levels after a step on bare Rh(111): MCl₅ dissociates at its bond to Cl, changing the central atom M", "Core levels after a step on bare Rh(111): WCl₅ loses one Cl after another, the first as it arrives from the gas, changing the number of ligands already lost"], "slab": "The slab was cut from the bulk crystal, with 4 atomic layers. The lowest 2 are held at the bulk's places. Here its cell has 64 Rh, W and 5 Cl in all, on 0.99 nm², which makes 1.01 of the added species per nm².", "definition": "A binding energy is the energy that takes one electron out of that atom's core shell, with the other electrons relaxed and the nuclei held, as in the main line of an X-ray photoelectron spectrum (XPS). It counts from the Fermi level. For a shift from a gas, the clean face's work function is added. A shift is this line less the other, so that a positive one is a higher binding energy. Its initial-state part is the change in the depth of the shell's Kohn–Sham level without a hole, and its final-state part is the rest, which is negative where the hole is better screened. Satellites, multiplets and vibrations are left out.", "method": "Plane-wave PAW DFT in VASP 6.6.1, in r²SCAN, RPBE and PBEsol, all on that one structure, with a cutoff of 450 eV, real-space projectors, Gaussian smearing of 0.15 eV, a Γ-centred 3×3 mesh, and the Coulomb kernel cut off across the vacuum. The PAW files are Rh, W_sv_GW and Cl_GW. Each energy is the difference of two self-consistent total energies, with and without the hole (ΔSCF). The hole is spherical and has no spin, and the rest of the core is frozen. The runs have no spin. The electron goes to the Fermi level. Our own classical correction, for a charge and its mirror image with the calculated dipole, takes out the repulsion of the hole's periodic images. Charges are Bader's, from critic2, and count the hole's own. They're only a rough guide to a shift, since a hole makes its atom's basin swell, and the border between two atoms of one element moves easily. So a species' gain of Bader electrons overstates what the hole draws from the slab, most of all where its atom is bonded to the surface. A bond here is a distance within about 0.4 Å of the sum of two covalent radii.", "scale": "The calculation gives only differences, so each functional is made to match one measured line of each element, which no shift depends on: W 4f7/2 at 31.4 eV from the Fermi level in tungsten (as given by the X-Ray Data Booklet); Cl 2p3/2 at 207.39 eV in HCl gas (as given by Beach, 1985); Rh 3d5/2 at 307.2 eV from the Fermi level in rhodium (as given by the X-Ray Data Booklet).", "known_errors": "Our lab check was on faces of metals, clean and with atoms or small molecules. r²SCAN missed 19 measured shifts of the substrate's own top atoms by 0.07 eV on average, or 20% of their mean size (RPBE by 0.06 eV and PBEsol by 0.06 eV), and by 0.1 at most, and had the right sign in 15 of the 15 of 0.2 eV or more. It missed 34 binding energies by 0.20 eV on average, or 0.05% (RPBE by 0.26 eV and PBEsol by 0.27 eV), and by 0.7 at most. In a change of those from one species or surface to another it missed by 0.29 eV, or 23% of the changes' mean size. That met our own marks. It had no case like this one, with such a species on this sort of substrate, so these values' errors may be larger. A transition metal's own line in a compound is less sure: r²SCAN missed 6 measured shifts of Ti, Cr, Fe and Co between gases by 0.45 eV on average, or 18% (HSE06 by 0.30 eV). The scale of W is set in a metallic crystal, and carries over to other materials less well. On such scales r²SCAN's binding energies of gases were off from measurements by -0.1 to +0.1 eV for Sn, -1.2 to -0.3 eV for Ti, -1.1 to -0.3 eV for Cr, +0.3 to +0.4 eV for Fe and +0.2 to +0.9 eV for Co (at most 0.3%), and no other element was tested. A distance between such a line and another element's has that error too, and shifts between like compounds should be surer. On the molecules by which we chose the PAW files, r²SCAN's shifts differed on average from those of all-electron PySCF, whose whole core relaxes, by 0.07 eV for W (1%; 4 molecules; 0.03 eV in the final-state part alone) and 0.09 eV for Cl (3%; 7 molecules; 0.03 eV in the final-state part alone). No all-electron calculation has tested the frozen core of Rh. In tests on Al, Cu or Ru, a line moved by 0.02 eV on average and 0.07 at most with the holes twice as far apart, at the same coverage (6 holes, in PBEsol); by 0.01 eV on average and 0.02 at most with a finer k-mesh (6 holes, in PBEsol); by 0.04 eV on average and 0.14 at most with a cutoff of 600 eV and exact projectors (6 holes, in r²SCAN). At the top of a tall species the holes' distance moved one by 0.11 eV. No thicker slab of a metal was tested. No shift of a surface species from a free molecule was checked against measurements, and such a one also has the error of the face's vacuum level. The lines are for this coverage, and include the field of the species in the other cells. In three PBEsol tests outside metals, a quarter of the coverage moved a line by 0.14 to 0.37 eV, or 14 to 27% of the species' change to the vacuum level. A line also depends on its structure: bonds 0.02 Å shorter moved one molecule's Hf 4f by 0.22 eV.", "substrate": {"about": "Its own lines are of a hole in a supercell of 64 atoms of the bulk crystal, at the slab's calculated lattice. The scales' crystals have lattices of their own, so even a pure metal's line can differ a little from the one that sets its scale.", "binding_energy_eV": {"Rh 3d5/2": {"r²SCAN": 307.22, "RPBE": 307.22, "PBEsol": 307.22}}, "clean_face's_work_function_eV": {"r²SCAN": 5.14, "RPBE": 4.97, "PBEsol": 5.29}, "work_function_with_the_species_in_r²SCAN_eV": 5.17}, "lines": [{"line": "W 4f7/2", "atom": "W1", "which_is": "W in Cl4W, bonded to 4 Cl, and to 3 Rh of the surface", "atoms_like_it_with_itself": 1, "bond_lengths_ang": {"Cl": [2.29, 2.39, 2.42, 2.45], "surface Rh": [2.29, 2.7, 2.74]}, "height_over_the_clean_face's_outermost_heavy_atom_ang": 2.1, "binding_energy_eV": {"r²SCAN": 32.5, "RPBE": 32.44, "PBEsol": 32.44}, "shifts": [{"from": "free WF6's W bonded to 6 F", "eV": {"r²SCAN": -8.23, "RPBE": -7.77, "PBEsol": -7.46}, "initial-state_part_in_r²SCAN_eV": -3.62, "final-state_part_in_r²SCAN_eV": -4.61}], "in_r²SCAN": {"bader_charge_without_and_with_the_hole_e": [1.72, 1.25], "species'_gain_of_bader_electrons_with_the_hole": 1.28, "correction_for_the_hole's_images_already_included_eV": 0.0}}, {"line": "Cl 2p3/2", "atom": "Cl2", "which_is": "Cl, bonded to 3 Rh of the surface", "atoms_like_it_with_itself": 1, "bond_lengths_ang": {"surface Rh": [2.43, 2.44, 2.44]}, "height_over_the_clean_face's_outermost_heavy_atom_ang": 1.9, "binding_energy_eV": {"r²SCAN": 198.54, "RPBE": 198.61, "PBEsol": 198.68}, "shifts": [{"from": "free HCl's Cl bonded to H", "eV": {"r²SCAN": -3.72, "RPBE": -3.81, "PBEsol": -3.42}, "initial-state_part_in_r²SCAN_eV": 0.96, "final-state_part_in_r²SCAN_eV": -4.68}], "in_r²SCAN": {"bader_charge_without_and_with_the_hole_e": [-0.4, 0.0], "species'_gain_of_bader_electrons_with_the_hole": 0.68, "correction_for_the_hole's_images_already_included_eV": 0.0}}, {"line": "Cl 2p3/2", "atom": "Cl3", "which_is": "Cl in Cl4W, bonded to W, and to Rh of the surface", "atoms_like_it_with_itself": 3, "bond_lengths_ang": {"W": [2.39], "surface Rh": [2.41]}, "height_over_the_clean_face's_outermost_heavy_atom_ang": 2.5, "binding_energy_eV": {"r²SCAN": 198.67, "RPBE": 198.71, "PBEsol": 198.74}, "shifts": [{"from": "free HCl's Cl bonded to H", "eV": {"r²SCAN": -3.59, "RPBE": -3.71, "PBEsol": -3.36}, "initial-state_part_in_r²SCAN_eV": 0.85, "final-state_part_in_r²SCAN_eV": -4.44}], "in_r²SCAN": {"bader_charge_without_and_with_the_hole_e": [-0.47, -0.01], "species'_gain_of_bader_electrons_with_the_hole": 0.77, "range_of_the_like_atoms'_initial-state_shifts_from_this_one_eV": [-0.3, 0.04], "correction_for_the_hole's_images_already_included_eV": -0.01}}, {"line": "Cl 2p3/2", "atom": "Cl4", "which_is": "Cl in Cl4W, bonded to W", "atoms_like_it_with_itself": 1, "bond_lengths_ang": {"W": [2.29]}, "height_over_the_clean_face's_outermost_heavy_atom_ang": 3.6, "binding_energy_eV": {"r²SCAN": 198.22, "RPBE": 198.28, "PBEsol": 198.28}, "shifts": [{"from": "free HCl's Cl bonded to H", "eV": {"r²SCAN": -4.03, "RPBE": -4.14, "PBEsol": -3.82}, "initial-state_part_in_r²SCAN_eV": 0.03, "final-state_part_in_r²SCAN_eV": -4.06}], "in_r²SCAN": {"bader_charge_without_and_with_the_hole_e": [-0.5, 0.03], "species'_gain_of_bader_electrons_with_the_hole": 0.85, "correction_for_the_hole's_images_already_included_eV": -0.04}}, {"line": "Rh 3d5/2", "atom": "Rh5", "which_is": "surface Rh bonded to 9 Rh, and to Cl and W of the species", "atoms_like_it_with_itself": 2, "bond_lengths_ang": {"Rh": "2.65 to 2.79", "species Cl": [2.44], "species W": [2.7]}, "height_over_the_clean_face's_outermost_heavy_atom_ang": 0.1, "binding_energy_eV": {"r²SCAN": 307.0, "RPBE": 306.99, "PBEsol": 306.99}, "shifts": [{"from": "the substrate's own line", "eV": {"r²SCAN": -0.22, "RPBE": -0.23, "PBEsol": -0.23}, "initial-state_part_in_r²SCAN_eV": -0.33, "final-state_part_in_r²SCAN_eV": 0.11}], "in_r²SCAN": {"bader_charge_without_and_with_the_hole_e": [-0.01, -0.12], "range_of_the_like_atoms'_initial-state_shifts_from_this_one_eV": [0.0, 0.07], "correction_for_the_hole's_images_already_included_eV": 0.0}}, {"line": "Rh 3d5/2", "atom": "Rh6", "which_is": "surface Rh bonded to 9 Rh, and to W of the species", "atoms_like_it_with_itself": 1, "bond_lengths_ang": {"Rh": "2.62 to 2.79", "species W": [2.29]}, "height_over_the_clean_face's_outermost_heavy_atom_ang": 0.1, "binding_energy_eV": {"r²SCAN": 307.6, "RPBE": 307.54, "PBEsol": 307.5}, "shifts": [{"from": "the substrate's own line", "eV": {"r²SCAN": 0.38, "RPBE": 0.32, "PBEsol": 0.28}, "initial-state_part_in_r²SCAN_eV": 0.08, "final-state_part_in_r²SCAN_eV": 0.3}], "in_r²SCAN": {"bader_charge_without_and_with_the_hole_e": [-0.18, -0.29], "correction_for_the_hole's_images_already_included_eV": 0.0}}, {"line": "Rh 3d5/2", "atom": "Rh7", "which_is": "surface Rh bonded to 9 Rh, and to Cl of the species", "atoms_like_it_with_itself": 4, "bond_lengths_ang": {"Rh": "2.62 to 2.72", "species Cl": [2.43]}, "height_over_the_clean_face's_outermost_heavy_atom_ang": 0.0, "binding_energy_eV": {"r²SCAN": 306.89, "RPBE": 306.89, "PBEsol": 306.9}, "shifts": [{"from": "the substrate's own line", "eV": {"r²SCAN": -0.33, "RPBE": -0.33, "PBEsol": -0.32}, "initial-state_part_in_r²SCAN_eV": -0.4, "final-state_part_in_r²SCAN_eV": 0.07}], "in_r²SCAN": {"bader_charge_without_and_with_the_hole_e": [0.09, -0.04], "range_of_the_like_atoms'_initial-state_shifts_from_this_one_eV": [-0.01, 0.11], "correction_for_the_hole's_images_already_included_eV": 0.0}}], "agreement_of_the_functionals": {"shifts_whose_sign_they_agree_on": 7, "shifts_whose_sign_they_disagree_on": 0, "their_mean_span": "0.28 eV, or 10% of the shifts' mean size"}, "clean_face's_top_atoms'_binding_energies_in_r²SCAN_eV": ["Rh bonded to 9 Rh, 0.0 Å deep: 306.79", "Rh bonded to 12 Rh, 2.2 Å deep: 307.41"], "structure": {"about": "In Å, with z along the outward normal. The atoms with lines are numbered, and the rest of the species and the slab's nearest atoms follow.", "cell_ang": [[10.714, 0.0, 0.0], [-5.357, 9.279, 0.0], [0.0, 0.0, 21.0]], "atoms": ["W1 0.00 0.00 0.00", "Cl2 -4.14 -4.39 -0.19", "Cl3 -2.03 -1.18 0.43", "Cl4 -0.68 1.59 1.49", "Rh5 1.27 -1.32 -1.98", "Rh6 -0.13 1.09 -2.02", "Rh7 -4.13 -5.94 -2.06", "Cl 2.25 0.89 0.37", "Cl 1.10 -2.13 0.31", "Rh 2.60 1.04 -2.00", "Rh -1.48 -1.30 -1.91", "Rh -5.50 -3.59 -2.05", "Rh -2.77 -3.61 -2.06", "Rh -4.13 -7.47 -4.21", "Rh -1.49 3.35 -2.08", "Rh 2.57 -3.63 -2.09", "Rh 3.93 -1.29 -2.09", "Rh -5.47 -5.16 -4.24", "Rh -1.45 1.80 -4.24", "Rh 2.54 -0.52 -4.20", "Rh -2.79 -5.15 -4.24", "Rh -2.82 1.06 -2.08", "Rh -0.10 -3.64 -2.08", "Rh -0.12 -0.53 -4.21", "Rh -1.41 -5.93 -2.08", "Rh 1.22 -2.83 -4.25", "Rh 6.57 -1.26 -2.09"]}, "run_times": ["the ground state of a slab in VASP, in PBEsol and then RPBE and then r²SCAN (70 atoms): 2,423 s on 16 vCPUs (Intel Xeon).", "a core hole of a slab in VASP, in PBEsol and then RPBE and then r²SCAN, 7 runs (70 atoms): 1,816 to 5,947 s each on 16 vCPUs (AMD EPYC, Intel Xeon)."]}